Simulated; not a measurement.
{"formula": "BaZnPF", "space_group": "P4/nmm", "property": "self-trapping of a carrier as a small polaron", "of": {"carrier": "hole"}, "method": {"name": "r²SCAN supercell at one k-point, searched from several distortions in PBEsol, with the carrier's self-interaction avoided by taking its energy from an orbital of the distorted, neutral cell and its forces from a run with a twentieth of it", "program": "VASP 6.6.1, with our DFT code for the permittivities", "known_error": "In 34 cases in oxides and halides, of which only three were free holes, it agreed with measurement on whether a carrier traps itself."}, "structure": {"origin_choice": 2, "cell": {"a": 4.141, "c": 9.497}, "sites": [["Ba", "2c", 0.25, 0.25, 0.3312], ["Zn", "2a", 0.75, 0.25, 0], ["P", "2c", 0.25, 0.25, 0.8531], ["F", "2b", 0.75, 0.25, 0.5]], "relaxed_in": "r²SCAN", "starting_structure": "a measured one from the Crystallography Open Database"}, "values": {"trapping_energy_eV": 0.0}, "ground_state": {"method": "r²SCAN", "program": "our DFT code", "energy_above_hull_meV_per_atom": 0, "magnetic_order": "none"}, "notes_on_the_results": {"notes": ["The supercell has 64 atoms, and its images lie 11.7 Å apart. In that cell, at one mean-value k-point, away from Γ, VASP relaxed four starting distortions with PBEsol, in which none bound the hole, and then the likeliest of them with r²SCAN. In r²SCAN, at that k-point, the undistorted cell's highest filled orbital is 71% on P, 22% on Zn and 6% on Ba, counting only what lies within spheres about the atoms.", "No self-trapped hole was found. From the likeliest starting structure it spread too far to count as localised in both functionals, even when the forces that it exerts on the atoms were artificially increased. So the trapping energy is given as 0. A large polaron, wider than the cell, isn't ruled out.", "A starting distortion around a single atom was calculated for P, Zn and F, and for no other element. The valence-band top is mixed with Zn's 3d levels, which r²SCAN puts too high. That favours a free hole, so a hole that would trap itself may have been missed.", "The remaining notes are on the crystal's structure and ground state.", "At its size, the gap in r²SCAN is typically 20 to 40% too narrow, by our tests, and can be under half the real one."]}, "run_times": {"this_property": ["Our DFT code, r²SCAN single point (8 atoms, 64 k-points): 8 s on 4 vCPUs (AMD EPYC).", "Our DFT code, r²SCAN DFPT Γ-point phonons, permittivity and Born charges with their ground state (8 atoms, 256 k-points, further k-points of its own for the field's response): 48 s on 16 vCPUs (AMD EPYC)."]}}